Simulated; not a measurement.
{"formula": "Na2H4Te2O7", "space_group": "P-1", "property": "electronic permittivity and Born charges", "method": {"name": "HSE06 perturbation theory, with the ions held, on the structure from r²SCAN", "program": "dft", "known_error": "In our tests of HSE06 on 19 crystals without moments, the electronic permittivity was typically 2% from the measured one, and at worst 35% too low, but no tested crystal was molecular or hydrogen-bonded."}, "notes": ["The indices and the reflectance, at normal incidence, hold well below the gap and above the vibrations, and the polarisability is by Clausius and Mossotti's relation. A single permittivity is a mean over directions, and the single index and the reflectance follow from the mean electronic permittivity. The principal indices are listed lowest first, and the birefringence is their spread.", "Tensors have x along a and y in the plane of a and b, and a Born tensor is that of the atom at its site's listed position, with a row for each direction of the field. An element's sites are numbered in the structure's order.", "The structure's stability wasn't tested in HSE06.", "The values leave out spin–orbit coupling.", "The remaining notes are on the crystal's structure and ground state.", "The gap in r²SCAN is typically 20 to 30% too narrow, by our tests."], "structure": {"cell": {"a": 5.6, "b": 6.142, "c": 11.624, "alpha": 93.19, "beta": 92.28, "gamma": 102.51}, "sites": [["Na", "2i", 0.1022, 0.2777, 0.0498], ["Na", "2i", 0.395, 0.7184, 0.4332], ["H", "2i", 0.0896, 0.3932, 0.8089], ["H", "2i", 0.226, 0.4679, 0.6392], ["H", "2i", 0.3025, 0.5856, 0.8629], ["H", "2i", 0.4483, 0.6578, 0.687], ["Te", "2i", 0.0455, 0.9884, 0.637], ["Te", "2i", 0.4552, 0.9343, 0.1375], ["O", "2i", 0.0338, 0.7405, 0.3232], ["O", "2i", 0.1497, 0.484, 0.8814], ["O", "2i", 0.2293, 0.0513, 0.5025], ["O", "2i", 0.2656, 0.9977, 0.9489], ["O", "2i", 0.3686, 0.5762, 0.6153], ["O", "2i", 0.3804, 0.1053, 0.7181], ["O", "2i", 0.4176, 0.2218, 0.1773]], "relaxed_in": "r²SCAN", "starting_structure": "a measured one from the Crystallography Open Database"}, "values": {"electronic_permittivity": 2.84, "refractive_index": 1.69, "principal_refractive_indices": [1.571, 1.627, 1.846], "birefringence": 0.275, "reflectance_below_the_gap": 0.065, "electronic_polarisability_Å3_per_formula_unit": 17.7, "electronic_permittivity_tensor": [[2.72, -0.04, 0.25], [-0.04, 2.48, 0.03], [0.25, 0.03, 3.31]], "born_charges_e": [{"site": "Na1", "mean": 1.14, "tensor": [[1.29, -0.03, 0.03], [-0.07, 1.07, 0], [-0.05, -0.01, 1.07]]}, {"site": "Na2", "mean": 1.11, "tensor": [[1.26, -0.03, -0.06], [-0.06, 1.05, -0.09], [-0.1, -0.02, 1.04]]}, {"site": "H1", "mean": 0.67, "tensor": [[0.37, 0.05, 0.07], [0.17, 0.68, 0.56], [0.23, 0.42, 0.98]]}, {"site": "H2", "mean": 0.58, "tensor": [[0.47, 0.25, -0.02], [0.49, 1.01, -0.15], [0.01, -0.04, 0.24]]}, {"site": "H3", "mean": 0.56, "tensor": [[0.5, 0.28, -0.01], [0.5, 0.91, -0.1], [-0.01, -0.02, 0.28]]}, {"site": "H4", "mean": 0.61, "tensor": [[0.37, 0.06, 0.1], [0.16, 0.59, 0.49], [0.25, 0.33, 0.88]]}, {"site": "Te1", "mean": 3.46, "tensor": [[3.67, 0.05, 1.17], [-0.32, 1.92, 0.24], [1.67, 0.78, 4.81]]}, {"site": "Te2", "mean": 3.29, "tensor": [[2.59, -0.68, 0.95], [-0.41, 1.98, -0.39], [0.32, -0.78, 5.3]]}, {"site": "O1", "mean": -1.64, "tensor": [[-1.45, 0.33, 0.16], [-0.05, -1.92, -0.21], [0.1, -0.68, -1.56]]}, {"site": "O2", "mean": -1.2, "tensor": [[-1.0, -0.16, -0.06], [-0.31, -1.47, -0.25], [-0.12, -0.22, -1.15]]}, {"site": "O3", "mean": -1.84, "tensor": [[-1.54, -0.05, -0.57], [-0.06, -0.72, -0.15], [-0.42, 0.4, -3.25]]}, {"site": "O4", "mean": -1.78, "tensor": [[-1.62, -0.04, -0.25], [0.05, -0.87, 0.09], [0.48, 0.79, -2.86]]}, {"site": "O5", "mean": -1.17, "tensor": [[-1.0, -0.06, -0.01], [-0.2, -1.48, -0.17], [-0.13, -0.15, -1.02]]}, {"site": "O6", "mean": -2.22, "tensor": [[-2.59, -0.4, -1.65], [0.25, -0.83, 0.4], [-2.28, -0.42, -3.25]]}, {"site": "O7", "mean": -1.58, "tensor": [[-1.32, 0.44, 0.14], [-0.14, -1.92, -0.27], [0.06, -0.38, -1.52]]}]}, "ground_state": {"method": "r²SCAN", "program": "dft", "energy_above_hull_meV_per_atom": 0, "magnetic_order": "none"}, "run_times": {"this_property": ["HSE06 single point (30 atoms, 9 k-points): 18 s on 16 vCPUs (Intel Xeon).", "HSE06 DFPT permittivity and Born charges with their ground state (30 atoms, 9 k-points, further k-points of its own for the field's response): 2.3 min on 16 vCPUs (Intel Xeon).", "Together these used 42 vCPU-minutes."]}}